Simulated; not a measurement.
{"formula": "Sc4Pd2Ga", "space_group": "R-3m", "property": "plasma frequency and Fermi velocity", "method": {"name": "r²SCAN", "program": "The DFT code and BoltzTraP2 26.3.1", "known_error": "In our tests on 28 metals, its plasma frequencies missed the measured ones by 13% in the median and were mostly too high, most of all in the magnets Fe and FeSn, at 1.7 and 2.6 times the measured."}, "notes": ["BoltzTraP2 interpolated the bands from 2891 irreducible k-points. The sums over the Fermi surface are at 300 K, without spin–orbit coupling. The plasma frequency is Drude's, unscreened. All electrons are taken to have one mean free path λ, which isn't calculated. Correlations that make electrons heavier are left out."], "structure": {"cell": {"a": 4.641, "c": 22.398}, "sites": [["Sc", "6c", 0, 0, 0.129], ["Sc", "6c", 0, 0, 0.3823], ["Pd", "6c", 0, 0, 0.2546], ["Ga", "3a", 0, 0, 0]], "relaxed_in": "r²SCAN", "starting_structure": "a calculated one from the Alexandria database"}, "values": {"plasma_frequency_eV": 3.07, "rms_fermi_velocity_1e5_m_per_s": 2.84, "resistivity_times_mean_free_path_1e-16_ohm_m2": 15.8, "lowest_plasma_frequency_eV": 2.66, "highest_plasma_frequency_eV": 3.25, "resistivity_times_mean_free_path_along_best_axis_1e-16_ohm_m2": 14.1, "resistivity_times_mean_free_path_along_worst_axis_1e-16_ohm_m2": 20.7}, "ground_state": {"method": "r²SCAN", "program": "dft", "energy_above_hull_meV_per_atom": 102, "magnetic_order": "none"}, "notes_on_the_results": {"notes": ["The plasma frequency is 3.25 eV in the ab plane and 2.66 along c, with a root mean square of 3.07. On their own k-mesh, these sums have 0.89 states per eV and atom at the Fermi level.", "The resistivity times λ is 14.1 × 10⁻¹⁶ Ω m² in the ab plane and 20.7 along c, with a harmonic mean of 15.8."]}, "run_times": {"this_property": ["r²SCAN single point with band energies, 2 runs (7 atoms, 392 k-points): 13 s (bands at 144 k-points) and 22 s (bands at 58 k-points) on 4 vCPUs.", "r²SCAN single point with band energies, 8 runs (7 atoms, 392 k-points): from 6 s (bands at 396 k-points) to 59 s (bands at 1,446 k-points) on 16 vCPUs, summing to 2.1 min.", "BoltzTraP2, band interpolation and Boltzmann transport, 5 runs (7 atoms, 6 bands): from 3 s (396 irreducible k-points) to 70 s (2,891 irreducible k-points) on 4 vCPUs (AMD EPYC), summing to 90 s.", "Together these used 42 vCPU-minutes."]}}